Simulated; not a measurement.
{"formula": "BiN2F3", "space_group": "P2_1/m", "property": "surface energy and band edges", "of": {"face": "(0 0 1)", "termination": "N, with N at 0.41 Å and 2 F at 2.38 Å beneath it as cut"}, "method": {"name": "r²SCAN+rVV10 on a slab, with HSE06 for the band edges that are marked so", "program": "dft", "known_error": "In our tests on ten faces, ionisation energies were on average 0.4 eV off in HSE06 and 0.8 in r²SCAN, and up to 1.1 and 1.7 too low (MgO), and seven faces' affinities 0.3 and 0.4 eV off on average, and up to 0.9 and 1.2; the surface energy is untested."}, "notes": ["Layers, chains or molecules can stay where the learned potential left them, with forces under the limit, so the outer atoms' moves are unsure.", "The cut isn't flat, but goes round some atoms.", "The cut breaks no bond between nearest neighbours.", "The slab is bare and stoichiometric. A learned potential (PET-OMat) chose its cut and starting positions, from which r²SCAN+rVV10 relaxed it, with its middle held. A reconstruction may have been missed.", "The remaining notes are on the crystal's structure and ground state.", "Without spin–orbit coupling, the gap in r²SCAN+rVV10 of a compound of Pb, Bi or Po can be far wider than the real one, as it is in PbTe and Bi₂Te₃.", "With spin–orbit coupling a gap in r²SCAN+rVV10 is usually too narrow, so it needn't be nearer the real one than the gap without."], "caution": "The crystal's structure or ground state is in some doubt; see the notes after the results.", "values": {"surface_energy_J_per_m2": 0.13, "cleavage_energy_meV_per_A2": 15.6, "ionisation_energy_eV": 8.31, "electron_affinity_eV": 2.98, "ionisation_energy_hse06_eV": 8.91, "electron_affinity_hse06_eV": 2.61, "gap_at_face_eV": 5.33, "tensile_surface_stress_averaged_over_directions_N_per_m": 0.0, "outer_atoms_move_out_from_slab_middle_A": {"N": 0.37}}, "structure": {"cell": {"a": 4.421, "b": 7.145, "c": 6.659, "beta": 86.03}, "sites": [["Bi", "2e", -0.0869, 0.25, 0.0629], ["N", "2e", 0.257, 0.25, 0.4631], ["N", "2e", 0.4801, 0.25, 0.5246], ["F", "2e", 0.399, 0.25, -0.0042], ["F", "4f", -0.0654, 0.0556, 0.8206]], "relaxed_in": "r²SCAN+rVV10", "starting_structure": "a calculated one from the Alexandria database", "slab": {"atoms": 36, "thickness_A": 19.9, "surface_cell": {"a": 4.42, "b": 7.14, "gamma": 90.0}}}, "ground_state": {"method": "r²SCAN+rVV10", "program": "dft", "energy_above_hull_meV_per_atom": 102, "magnetic_order": "none"}, "notes_on_the_results": {"notes": ["The values leave out spin–orbit coupling, which takes the crystal's gap from 5.33 to 4.72 eV, and can move both band edges.", "Another cut of this face gives 0.098 J/m².", "The remaining notes are on the crystal's structure and ground state.", "The crystal's relaxation moved far from the starting structure."]}, "run_times": {"this_property": ["The learned potential PET-OMat, first guess at the structure, which DFT may not use (12 atoms): 11 s on 4 vCPUs (Intel Xeon).", "The learned potential PET-OMat, screening and relaxations of candidate slabs, 3 runs (at most 128 atoms): from 2.4 min (1 face) to 7.2 min (15 faces) on 16 vCPUs (Intel Xeon), summing to 13 min.", "r²SCAN+rVV10 relaxation in a fixed cell, 10 runs (cell with vacuum): from 9 s (36 atoms, 12 k-points, 2 steps) to 3.1 min (84 atoms, 3 k-points, 21 steps) on 16 vCPUs, summing to 12 min.", "r²SCAN+rVV10 single point, 12 runs (cell with vacuum): from 5 s (24 atoms, 15 k-points) to 56 s (84 atoms, 6 k-points) on 16 vCPUs, summing to 4.8 min.", "r²SCAN+rVV10 single point, 5 runs: from 9 s (12 atoms, 60 k-points) to 18 s (24 atoms, 6 k-points, cell with vacuum) on 4 vCPUs (Intel Xeon), summing to 66 s.", "r²SCAN+rVV10 single point with band energies, 4 runs (cell with vacuum): from 16 s (36 atoms, 15 k-points, bands at 26 k-points) to 5.1 min (132 atoms, 6 k-points, bands at 10 k-points) on 16 vCPUs, summing to 6.5 min.", "r²SCAN+rVV10 single point with band energies, 2 runs (12 atoms, bands at 1 k-point): 7 s (24 k-points) and 8 s (45 k-points) on 4 vCPUs (Intel Xeon).", "HSE06 single point with band energies (12 atoms, 24 k-points, bands at 3 k-points): 7 s on 16 vCPUs (AMD EPYC).", "HSE06 single point, 4 runs (cell with vacuum): from 24 s (24 atoms, 6 k-points) to 1.9 min (84 atoms, 2 k-points) on 16 vCPUs, summing to 3.5 min.", "Together these used 11 vCPU-hours.", "These runs were for 6 cuts of its faces together."]}}